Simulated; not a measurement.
{"material": "amorphous Sn₇₄Si₂₆ oxide", "nominal_atomic_percent": {"O": 66.67, "Si": 8.67, "Sn": 24.67}, "how_its_cells_were_made": "The learned potential PET-MAD-S 1.6 cooled 6 melts of about 102 atoms (starting temperature 3300 to 4100 K) at 73 to 90 K/ps, with its pressure corrected to DFT's, to 45% of their starting temperature, and then to 300 K in a few ps. VASP, in r²SCAN+rVV10 without spin, then relaxed each glass's atoms and volume at 0 K. Springs kept the hot anions from pairing. So fast a quench leaves more disorder than a real glass has, and the composition may really crystallise or unmix.", "cell": "Number 1 of 6. One cell's values scatter about the glass's.", "atoms_in_the_cell": {"O": 68, "Si": 9, "Sn": 25}, "structure": {"method": "A learned potential's quench, last relaxed in r²SCAN+rVV10 by our DFT code.", "cubic_cell_side_angstrom": 11.009, "positions_angstrom": {"O": [[10.62, 3.57, 9.61], [6.26, 4.11, 0.85], [3.99, 3.21, 0.28], [9.51, 10.31, 5.88], [1.01, 2.82, 7.3], [2.06, 1.9, 9.61], [9.37, 10.18, 0.87], [5.21, 5.17, 5.58], [1.98, 9.35, 0.52], [10.14, 8.0, 8.19], [7.87, 7.25, 1.42], [0.44, 5.49, 8.04], [2.62, 9.76, 3.66], [10.47, 9.54, 3.61], [1.75, 4.14, 1.07], [0.49, 6.93, 5.16], [10.08, 5.11, 2.36], [1.85, 7.78, 8.3], [7.91, 0.03, 8.94], [0.66, 0.78, 5.3], [10.72, 7.85, 1.74], [1.33, 6.67, 0.0], [5.04, 0.9, 7.95], [5.86, 5.0, 9.43], [2.23, 7.54, 2.34], [1.93, 5.12, 3.4], [10.82, 0.77, 10.39], [8.75, 7.54, 3.87], [4.33, 3.77, 2.79], [5.94, 9.44, 8.21], [10.27, 3.99, 5.17], [3.84, 0.53, 10.99], [8.78, 5.04, 7.88], [3.58, 8.87, 7.06], [0.77, 9.28, 6.12], [4.64, 8.73, 1.55], [6.09, 2.41, 9.69], [2.66, 3.28, 4.93], [7.75, 8.38, 9.68], [0.72, 0.23, 1.56], [9.04, 2.24, 7.55], [2.52, 10.31, 8.95], [6.46, 6.52, 7.44], [4.95, 10.57, 3.26], [7.65, 10.11, 3.15], [3.9, 3.44, 7.9], [6.74, 3.26, 6.95], [0.49, 2.62, 3.29], [8.32, 7.91, 6.36], [5.7, 8.82, 5.27], [6.02, 6.84, 3.57], [8.18, 3.79, 10.13], [2.99, 1.28, 2.91], [2.75, 5.7, 6.59], [3.85, 5.83, 0.86], [2.78, 4.95, 9.68], [7.77, 3.96, 2.84], [7.91, 5.38, 5.08], [9.54, 6.06, 10.02], [3.97, 8.14, 9.77], [9.46, 1.8, 1.54], [3.82, 0.3, 5.46], [8.74, 2.06, 4.57], [3.44, 7.27, 4.71], [6.42, 10.23, 10.88], [0.09, 0.15, 7.86], [5.76, 1.66, 1.7], [6.81, 0.4, 6.12]], "Si": [[3.06, 4.61, 0.18], [0.06, 10.72, 6.34], [3.5, 0.13, 3.9], [5.18, 3.14, 1.55], [6.6, 3.88, 10.3], [6.97, 9.77, 9.43], [9.38, 4.57, 9.38], [3.07, 8.85, 8.64], [10.21, 0.53, 0.92]], "Sn": [[1.84, 0.13, 10.64], [10.03, 8.25, 5.27], [9.57, 3.18, 2.96], [10.79, 1.87, 8.67], [1.07, 9.3, 2.39], [0.77, 6.1, 1.97], [4.65, 8.41, 3.54], [0.77, 2.71, 5.32], [7.07, 1.47, 7.92], [6.71, 6.98, 5.48], [2.03, 7.65, 6.21], [8.57, 3.82, 6.17], [7.99, 5.9, 2.85], [8.91, 8.78, 2.19], [5.23, 10.8, 1.24], [3.44, 5.21, 4.72], [0.29, 6.94, 9.35], [3.21, 7.67, 0.51], [8.15, 0.18, 4.67], [5.45, 4.73, 7.52], [4.07, 1.91, 9.38], [2.36, 3.16, 2.79], [2.04, 4.4, 7.98], [8.32, 7.17, 8.27], [5.09, 10.28, 6.63]]}}, "density": {"method": "The volume that VASP's r²SCAN+rVV10 gave after the learned potential's quench.", "known_error": "It was 4% from the measured density (root mean square) in 45 oxide glasses and dense films.", "g_per_cm3": 5.36}, "thermal_conductivity": {"method": "Calculated by the harmonic theory of Allen and Feldman, in r²SCAN+rVV10 without spin, by our plane-wave PAW DFT code. That relaxed the cell's atoms again at its volume, to 0.003 eV/Å, and found its force constants by perturbation theory, at 500 eV and Γ. They were interpolated to 4×4×4 wavevectors, with the long-ranged forces of the Born charges. A mode's diffusivity sums its couplings to the others by the heat flux, and we gave that sum's delta function a Gaussian's standard deviation of 1.2 meV, which is four spacings of the lower half of the modes. The modes have Bose–Einstein statistics, and the structure is frozen at every temperature. Anharmonicity, the long free paths of sound waves, any electrons' heat and a film's interfaces are left out.", "known_error": "It usually reads low, and it failed its check on films. For about 55 bulk oxide glasses at room temperature, it gave a median 0.8 of the measured value, and 0.65 to 1.1 for eight in ten. About a quarter of those were measured as diffusivities, which we multiplied by our own heat capacities. For 19 oxide and nitride films the median was 0.8 too, but that range was 0.5 to 1.6, and it predicted the changes between one laboratory's films no better than assuming none. In–Zn and In–Ga–Zn oxides read 0.45 to 0.75, and no oxide of Hf or Zr could be checked. Other temperatures are nearly unchecked, and the cold values can be much lower still, as Si₃N₄'s was at 100 K.", "at_300_k_w_per_m_k": 0.618, "along_x_y_and_z_at_300_k_w_per_m_k": [0.613, 0.627, 0.613], "by_temperature_w_per_m_k": {"100 K": 0.35, "150 K": 0.458, "200 K": 0.53, "250 K": 0.581, "300 K": 0.618, "400 K": 0.664, "500 K": 0.69, "600 K": 0.706}}, "dielectric_response": {"method": "Perturbation theory in r²SCAN+rVV10 by our DFT code, on a shifted 2×2×2 mesh, with the ions' part from the harmonic modes at Γ. One soft mode can dominate that part in a cell.", "known_error": "These weren't themselves checked against measurements. In 356 oxide cells both constants were a median 2% above those of a method in VASP, whose static constant erred by about 25% against measured oxides. That one was 1.6 to 1.8 times too high for five of nine films with much La or Zr, and only 0.4 to 0.6 of the four highest measured constants, those of Nb₂O₅, SrTa₂O₆, LaLuO₃ and a bismuth borate.", "electronic_dielectric_constant": 3.62, "static_dielectric_constant": 12.3, "mean_born_charges_e": {"O": -1.9, "Si": 3.36, "Sn": 3.96}}, "run_times": ["r²SCAN+rVV10 relaxation, perturbation theory with a field and Allen–Feldman sums in our DFT code (102 atoms): 570 s on 16 vCPUs (AMD EPYC)."]}